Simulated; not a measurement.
{"reaction": "P(NEt2)3 + H2O → P(NEt2)2(OH) + HNEt2", "what": "Exchange of NEt2 in tris(diethylamino)phosphine with H2O, in the gas", "ligands": {"NEt2": "diethylamido", "OH": "hydroxo"}, "about": "Each species is calculated as one uncharged molecule in vacuum, in its lowest form found, whatever its form in a real solid, liquid or vapour. Molecules are chosen to fill series, and some have never been made.", "series": ["Exchange of NEt2 in M(NEt2)3 with H2O, in the gas", "Exchange of X in PX3 with H2O, in the gas"], "method": {"program": "The DFT code, in Gaussian basis sets, with all electrons and scalar relativity (X2C).", "structures": "Shapes, conformers and spins were searched with the learned potential OrbMol-v2. The lowest few of each spin were then relaxed in PBE0-D3(BJ), which also gave the harmonic vibrations. That used x2c-TZVPPall on C and H, and the energies' basis on other atoms.", "energies": "Single points on those structures, each with a search for lower electronic states, in x2c-TZVPPall (quadruple zeta from K on) with added diffuse functions, and with no counterpoise correction. Open shells are unrestricted, and so is a singlet where that lowers it. Each species has the spin that is lowest in ωB97M-V, which is the main method. ωB97M(2) is a double hybrid.", "CCSD(T)": "On restricted Hartree–Fock orbitals, in x2c-TZVPPall, plus MP2's change on going to x2c-QZVPPall with added diffuse functions. Hf to Hg instead have cc-pwCVTZ-PP and cc-pwCVQZ-PP, with core potentials. The valence is correlated, with any shells just under it, and the rest is frozen. It isn't extrapolated to a complete basis.", "thermal_terms": "An ideal gas at 1 bar, of rigid rotors with PBE0-D3(BJ)'s unscaled harmonic vibrations. The entropy of modes under about 100 cm⁻¹ is damped by Grimme's formula. Only one conformer counts, so entropies and free energies of floppy molecules are rough. All the methods share these terms, and the spin–orbit shift.", "charges_and_bond_orders": "Intrinsic charges and spin populations come from the DFT code's own form of intrinsic atomic orbitals, and bond orders are Wiberg–Mayer indices in similar orbitals.", "spin_orbit_coupling": "Only degenerate radicals' first-order lowering is counted, from their PBE0 orbitals, or for a free atom from the DFT code's built-in PBE atom."}, "check_against_measurements": "This reaction counts as unchecked, as the check had too few cases like it. On 30 measured exchange enthalpies (nearly all the mean, per ligand, of replacing all of a centre's halides, methyls or hydrides with HF or water), ωB97M-V is off by a mean of 5 kJ/mol (11%), and passes the marks that were set beforehand.", "check_of_the_search": "Of 139 random reactions that were searched again, with 2.5 times the effort and other random starts, 0 of 263 species and 2 of 32 saddles came out over 4 kJ/mol lower. The largest fall in a barrier was 41 kJ/mol (13%). The reaction enthalpies moved by a mean of 0.1 kJ/mol (0.04%). That leaves out 1 whose repeat hadn't ended.", "products_less_reactants": {"enthalpy_at_298_K_kJ_per_mol": {"ωB97M-V": -24.0, "PBE0-D3(BJ)": -22.0, "r²SCAN-D4": -30.9, "ωB97M(2)": -23.4, "CCSD(T)": -20.5}, "agreement": "The 5 values agree on its sign. They span 10 kJ/mol, or 43% of ωB97M-V's.", "its_parts_kJ_per_mol": {"ωB97M-V electronic energy": -25.9, "spin–orbit shift": 0.0, "PBE0-D3(BJ) zero-point energy": 5.4, "heating to 298 K": -3.5}, "PBE0-D3(BJ)_entropy_at_298_K_J_per_mol_K": 48, "ωB97M-V_Gibbs_energy_at_1_bar_kJ_per_mol": {"298 K": -38, "500 K": -49, "700 K": -59}, "D3(BJ)_dispersion's_part_of_PBE0's_value_kJ_per_mol": 25.7}, "barrier": {"path": "One step, in the reactant's spin, in which one molecule of the co-reactant binds to the centre, and passes a hydrogen to the leaving ligand's donor atom. No other mechanism was searched, and one may be faster. Any complex of the two reactants isn't calculated here. Where a Lewis acid meets a base such as NH3 or H2O, the barrier from their complex can be higher by 100 kJ/mol or more.", "search": "It's the lowest found in 48 tries with the learned potential OrbMol-v2, refined in PBE0-D3(BJ). Only the potential's own saddle, which lies close by, was followed downhill to both sides.", "check_against_measurements": "This kind of step is unchecked, as the check had no such case. A check on 9 measured activation energies (of β-hydride elimination from alkyls of B, Al and Ga, and of the decay of SiH4, Si2H6 and GeH4) missed its marks, as only 5 gave a saddle in PBE0. With ωB97M-V added for such saddles, 9 of the same cases give one, and ωB97M-V is off by a mean of 10 kJ/mol (6.3%), and most on Si2H6, whose saddle lies under its products. Its changes between like molecules are 83% off, and too few are clear for a verdict.", "from_the_separate_reactants_to_the_saddle_without_tunnelling": {"enthalpy_at_298_K_kJ_per_mol": {"ωB97M-V": 124.6, "PBE0-D3(BJ)": 126.1, "r²SCAN-D4": 109.0, "ωB97M(2)": 127.7}, "agreement": "The 4 values agree on its sign. They span 19 kJ/mol, or 15% of ωB97M-V's.", "its_parts_kJ_per_mol": {"ωB97M-V electronic energy": 118.7, "spin–orbit shift": 0.0, "PBE0-D3(BJ) zero-point energy": 12.9, "heating to 298 K": -7.0}, "PBE0-D3(BJ)_entropy_at_298_K_J_per_mol_K": -174, "ωB97M-V_Gibbs_energy_at_1_bar_kJ_per_mol": {"298 K": 177, "500 K": 210, "700 K": 243}, "D3(BJ)_dispersion's_part_of_PBE0's_value_kJ_per_mol": -13.9}, "saddle_in_PBE0-D3(BJ)": {"imaginary_wavenumber_cm⁻¹": 132, "breaking": [{"bond": "O–H", "length_Å": 1.923, "order": 0.04}, {"bond": "P–N", "length_Å": 2.269, "order": 0.33}], "forming": [{"bond": "N–H", "length_Å": 1.017, "order": 0.82}, {"bond": "P–O", "length_Å": 1.846, "order": 0.57}], "moving_hydrogen's_intrinsic_charge_e": 0.31, "centre's_intrinsic_charge_e": 0.93, "atoms_Å": "P 0.000 0.000 0.000; C 3.781 -0.489 0.227; C 2.613 0.429 0.557; N 1.609 0.569 -0.472; C 2.057 1.107 -1.737; C 2.897 2.374 -1.637; H 4.510 -0.476 1.040; H 4.300 -0.179 -0.683; H 3.451 -1.521 0.092; H 3.010 1.414 0.835; H 2.093 0.054 1.445; H 2.634 0.363 -2.308; H 1.164 1.327 -2.323; H 3.857 2.193 -1.150; H 2.379 3.154 -1.077; H 3.103 2.760 -2.637; C -1.458 3.144 0.582; C -0.538 2.582 -0.491; N -0.841 1.211 -0.884; C -2.197 1.017 -1.370; C -2.554 1.960 -2.506; H -1.136 4.150 0.861; H -1.432 2.515 1.474; H -2.494 3.211 0.246; H 0.484 2.594 -0.119; H -0.556 3.228 -1.375; H -2.934 1.112 -0.563; H -2.299 -0.007 -1.718; H -1.826 1.899 -3.318; H -3.534 1.692 -2.906; H -2.608 3.002 -2.186; C 1.143 -3.171 -0.360; C 1.217 -2.363 -1.635; N 0.107 -1.425 -1.762; C -0.049 -0.911 -3.124; C -0.931 -1.797 -3.982; H 0.225 -3.762 -0.320; H 1.163 -2.522 0.516; H 1.990 -3.856 -0.301; H 2.139 -1.778 -1.660; H 1.237 -3.036 -2.502; H -0.464 0.095 -3.063; H 0.946 -0.816 -3.564; H -1.938 -1.859 -3.563; H -0.533 -2.811 -4.060; H -1.015 -1.392 -4.993; O -1.528 -1.032 0.099; H -0.756 -1.865 -1.453; H -1.424 -1.410 0.973"}}, "rates": {"method": "Transition-state theory for this one path, with no tunnelling or recrossing, for a free precursor molecule in 100 Pa of the co-reactant. It's capped where the step or its reverse would outrun the collisions of hard spheres 5 Å across. Where the two bind by over about 90 kJ/mol, most of the precursor can be held as their complex, and reacts more slowly than this. It's the forward rate alone, in the high-pressure limit, so a small molecule at a reactor's pressure can be far slower, and a surface far faster. The rates aren't checked against measurements, and an error of 10 kJ/mol changes one 8-fold at 300 °C. The methods share their entropies, whose error can be tenfold too, and isn't in the spread.", "200 °C": {"log10_of_the_rate_per_s": {"ωB97M-V": -12.7, "PBE0-D3(BJ)": -12.9, "r²SCAN-D4": -11.0, "ωB97M(2)": -13.0}, "spread_across_methods_in_powers_of_ten": 2.1, "in_ωB97M-V": {"set_by": "the saddle", "ΔH_kJ_per_mol": 124, "log10_of_the_prefactor_of_exp(−ΔH/RT)_per_s": 1.0}}, "300 °C": {"log10_of_the_rate_per_s": {"ωB97M-V": -10.2, "PBE0-D3(BJ)": -10.3, "r²SCAN-D4": -8.7, "ωB97M(2)": -10.4}, "spread_across_methods_in_powers_of_ten": 1.7, "in_ωB97M-V": {"set_by": "the saddle", "ΔH_kJ_per_mol": 124, "log10_of_the_prefactor_of_exp(−ΔH/RT)_per_s": 1.2}}, "400 °C": {"log10_of_the_rate_per_s": {"ωB97M-V": -8.3, "PBE0-D3(BJ)": -8.5, "r²SCAN-D4": -7.1, "ωB97M(2)": -8.6}, "spread_across_methods_in_powers_of_ten": 1.5, "in_ωB97M-V": {"set_by": "the saddle", "ΔH_kJ_per_mol": 125, "log10_of_the_prefactor_of_exp(−ΔH/RT)_per_s": 1.3}}}, "species": [{"species": "P(NEt2)3", "name": "tris(diethylamino)phosphine", "formula": "C12H30N3P", "spin": "singlet", "starts_relaxed": {"by the learned potential": 52, "by DFT, until clearly higher": 2}, "in_PBE0-D3(BJ)": {"bonds_to_the_centre": [{"ligand": "NEt2", "count": 2, "distances_Å": {"P–N": 1.701}, "bond_order": 0.9, "relaxed_force_constant_N_per_m": 367, "ligand's_intrinsic_charge_e": -0.3}, {"ligand": "NEt2", "count": 1, "distances_Å": {"P–N": 1.735}, "bond_order": 0.83, "relaxed_force_constant_N_per_m": 332, "ligand's_intrinsic_charge_e": -0.31}], "angles_degrees": {"N–P–N": [97, 99, 111]}, "centre's_charge_e": {"intrinsic": 0.9, "Bader": 2.1}, "dipole_moment_D": 1.1, "highest_filled_level_eV": -5.45, "orbital_gap_eV": 5.23, "zero_point_energy_kJ_per_mol": 1105.5, "entropy_at_298_K_J_per_mol_K": 626, "strongest_harmonic_infrared_bands_[cm⁻¹,km/mol]": [[1042, 226], [1249, 109], [1404, 136], [3048, 153], [3124, 274]], "atoms_Å": "P 0.000 0.000 0.000; C 3.491 -0.282 0.282; C 2.432 0.656 0.841; N 1.372 1.001 -0.090; C 1.770 1.734 -1.277; C 2.475 3.045 -0.971; H 4.238 -0.511 1.045; H 4.016 0.158 -0.569; H 3.041 -1.220 -0.048; H 2.906 1.572 1.208; H 1.955 0.187 1.705; H 2.416 1.126 -1.925; H 0.862 1.937 -1.846; H 3.452 2.890 -0.510; H 1.879 3.663 -0.297; H 2.635 3.605 -1.895; C -1.720 2.382 1.345; C -1.243 2.402 -0.101; N -1.122 1.097 -0.741; C -2.406 0.530 -1.125; C -2.953 1.137 -2.405; H -1.826 3.401 1.723; H -1.006 1.856 1.980; H -2.687 1.887 1.447; H -0.277 2.903 -0.148; H -1.929 3.003 -0.706; H -3.146 0.642 -0.320; H -2.275 -0.543 -1.268; H -2.263 0.974 -3.234; H -3.913 0.683 -2.661; H -3.115 2.212 -2.309; C -1.026 -3.435 -1.271; C 0.118 -2.570 -0.769; N 0.047 -1.190 -1.204; C 0.141 -0.941 -2.628; C 1.436 -1.419 -3.264; H -1.041 -3.502 -2.360; H -1.987 -3.035 -0.942; H -0.928 -4.451 -0.883; H 0.114 -2.558 0.323; H 1.073 -3.021 -1.068; H -0.707 -1.407 -3.148; H 0.025 0.132 -2.778; H 1.533 -2.505 -3.224; H 2.301 -0.986 -2.758; H 1.471 -1.124 -4.314"}}, {"species": "H2O", "name": "water", "formula": "H2O", "smiles": "O", "spin": "singlet"}, {"species": "P(NEt2)2(OH)", "name": "bis(diethylamino)(hydroxy)phosphine", "formula": "C8H21N2OP", "spin": "singlet", "starts_relaxed": {"by the learned potential": 56, "by DFT, until clearly higher": 2}, "in_PBE0-D3(BJ)": {"bonds_to_the_centre": [{"ligand": "NEt2", "count": 1, "distances_Å": {"P–N": 1.711}, "bond_order": 0.86, "relaxed_force_constant_N_per_m": 364, "ligand's_intrinsic_charge_e": -0.3}, {"ligand": "NEt2", "count": 1, "distances_Å": {"P–N": 1.674}, "bond_order": 0.97, "relaxed_force_constant_N_per_m": 436, "ligand's_intrinsic_charge_e": -0.28}, {"ligand": "OH", "count": 1, "distances_Å": {"P–O": 1.664}, "bond_order": 0.78, "relaxed_force_constant_N_per_m": 365, "ligand's_intrinsic_charge_e": -0.43}], "angles_degrees": {"N–P–N": [100], "N–P–O": [94, 105]}, "centre's_charge_e": {"intrinsic": 1.0, "Bader": 2.14}, "dipole_moment_D": 0.76, "highest_filled_level_eV": -5.56, "orbital_gap_eV": 5.35, "zero_point_energy_kJ_per_mol": 775.1, "entropy_at_298_K_J_per_mol_K": 530, "strongest_harmonic_infrared_bands_[cm⁻¹,km/mol]": [[774, 125], [1042, 245], [3020, 130], [3045, 110], [3121, 135]], "atoms_Å": "P 0.000 0.000 0.000; C 3.463 -1.552 -0.317; C 2.209 -1.159 -1.076; N 1.006 -1.354 -0.283; C 0.379 -2.653 -0.444; C -0.434 -2.823 -1.720; H 3.576 -0.922 0.565; H 4.351 -1.440 -0.944; H 3.414 -2.592 0.012; H 2.139 -1.734 -2.008; H 2.283 -0.111 -1.371; H -0.262 -2.840 0.420; H 1.170 -3.408 -0.406; H -1.270 -2.121 -1.743; H 0.174 -2.643 -2.609; H -0.837 -3.836 -1.789; C -3.124 -1.556 1.332; C -2.275 -0.298 1.400; N -0.851 -0.554 1.330; C -0.212 -1.148 2.490; C -0.121 -0.212 3.683; H -2.904 -2.238 2.155; H -2.947 -2.088 0.395; H -4.185 -1.304 1.388; H -2.514 0.261 2.312; H -2.528 0.357 0.562; H -0.741 -2.065 2.773; H 0.792 -1.449 2.183; H -1.105 0.106 4.030; H 0.456 0.676 3.422; H 0.375 -0.712 4.518; O 1.237 0.921 0.625; H 1.049 1.845 0.447"}}, {"species": "HNEt2", "name": "diethylamine", "formula": "C4H11N", "smiles": "CCNCC", "spin": "singlet"}], "run_times": ["search over shapes, conformers and spins, with the learned potential OrbMol-v2, 4 runs (3 to 46 atoms): 13 to 733 s each on 4 vCPUs (AMD EPYC).", "PBE0-D3(BJ) relaxations and vibrations, in the DFT code, 2 runs (33 to 46 atoms): 396 to 497 s each on 16 vCPUs (AMD EPYC).", "single points in four functionals, with PBE0's charges and bond orders, in the DFT code, 3 runs (33 to 49 atoms): 177 to 528 s each on 16 vCPUs (AMD EPYC).", "PBE0-D3(BJ) relaxations and vibrations, in the DFT code, 2 runs (3 to 16 atoms): 7 to 40 s each on 4 vCPUs (AMD EPYC).", "single points in four functionals, with PBE0's charges and bond orders, in the DFT code, 2 runs (3 to 16 atoms): 13 to 66 s each on 4 vCPUs (AMD EPYC).", "CCSD(T) in a triple-zeta basis, and MP2 in a quadruple-zeta one, in the DFT code, 2 runs (33 to 46 atoms): 58 to 209 s each on one H200.", "CCSD(T) in a triple-zeta basis, and MP2 in a quadruple-zeta one, in the DFT code (3 atoms): 3 s on 4 vCPUs (AMD EPYC).", "CCSD(T) in a triple-zeta basis, and MP2 in a quadruple-zeta one, in the DFT code (16 atoms): 30 s on 16 vCPUs (AMD EPYC).", "search for the saddle point, with the learned potential OrbMol-v2 (49 atoms): 2,113 s on 4 vCPUs (AMD EPYC).", "PBE0-D3(BJ) saddle search and vibrations, in the DFT code (49 atoms): 556 s on 16 vCPUs (AMD EPYC)."]}